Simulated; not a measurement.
{"formula": "Pd4Cu2Ga", "space_group": "P1", "property": "Bader charges", "method": {"name": "r²SCAN, with Bader's analysis of the density", "program": "our DFT code", "known_error": "In our tests on over 100 crystals, our DFT code's and VASP's mean charges of an element differed by 0.01 e in the median, and by about 0.3 e at most, in perchlorates, where our DFT code's match a calculation with all the electrons."}, "notes": ["Sites are numbered by element in the order of the structure's list, and are given only where an element's atoms differ by 0.05 e or more.", "A Bader charge is not an oxidation state: in a salt it's usually smaller, and in an alloy it also counts how the atoms share the space.", "Our own script averages the atoms' charges, and gives any maximum of the density on a bond between two like atoms of a non-metal or metalloid to those atoms.", "Electrons between the atoms, as in an electride, count as an atom's unless the density has a maximum there."], "values": {"mean_charges_e": {"Pd": -0.26, "Cu": 0.2, "Ga": 0.66}, "charges_of_unlike_sites_e": {"Pd1": -0.16, "Pd2": -0.33, "Pd3": -0.31, "Pd4": -0.19, "Pd5": -0.29, "Pd6": -0.26, "Pd7": -0.31, "Pd8": -0.26}, "mean_basin_volumes_Å3": {"Pd": 15.6, "Cu": 11.5, "Ga": 11.7}}, "structure": {"cell": {"a": 5.343, "b": 6.279, "c": 6.608, "alpha": 113.15, "beta": 94.84, "gamma": 103.51}, "sites": [["Pd", "1a", 0, 0, 0], ["Pd", "1a", 0.0437, 0.314, 0.4454], ["Pd", "1a", 0.204, 0.8442, 0.2882], ["Pd", "1a", 0.2647, 0.1428, 0.7217], ["Pd", "1a", 0.3789, 0.4429, 0.1726], ["Pd", "1a", 0.5049, 0.0036, 0.0166], ["Pd", "1a", 0.6399, 0.57, 0.8467], ["Pd", "1a", 0.7632, 0.1358, 0.7072], ["Cu", "1a", 0.4102, 0.7288, 0.586], ["Cu", "1a", 0.7212, 0.8565, 0.2857], ["Cu", "1a", 0.8574, 0.4272, 0.1389], ["Cu", "1a", 0.8943, 0.7126, 0.557], ["Ga", "1a", 0.1429, 0.5746, 0.8702], ["Ga", "1a", 0.534, 0.2705, 0.433]], "relaxed_in": "r²SCAN", "starting_structure": "a calculated one from the Alexandria database"}, "ground_state": {"method": "r²SCAN", "program": "our DFT code", "energy_above_hull_meV_per_atom": 73, "magnetic_order": "none"}, "run_times": {"this_property": ["Our DFT code, r²SCAN single point with Bader charges (14 atoms, 504 k-points): 2.5 min on 16 vCPUs (Intel Xeon)."]}}